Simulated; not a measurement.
{"formula": "CaYCuSe3", "space_group": "Cmcm", "property": "Seebeck coefficient against doping and temperature", "of": {"carriers": "holes"}, "method": {"name": "Boltzmann equation at a constant relaxation time, on r²SCAN's bands with spin–orbit coupling", "program": "The DFT code and BoltzTraP2 26.3.1", "known_error": "In our only tests with gaps over 1 eV in r²SCAN, on three oxides and TiCoSb, whose gaps reach 2.2 eV, it fell short of all 14 measured coefficients, typically by a third. Our checks add no k-points between the lines that a note describes, so a value can occasionally be off by several times what they show, above all where many bands cross near an edge, as in a supercell."}, "notes": ["Each mass is that of one parabolic band with as many holes and the same conductivity or Seebeck coefficient.", "The values without an axis are for grains of all orientations side by side.", "While one sign of carrier conducts, the coefficient depends on how the relaxation time changes with energy, and not on its length. The second set of values has scattering in proportion to the density of states, which in doped crystals missed measurements by more, nearly always falling short, and sometimes had the wrong sign.", "Doping only moves the Fermi level in the static crystal's bands, which is crude at 10²¹ per cm³. Phonon drag and polarons are left out, and whether the crystal can be so doped or so heated isn't calculated.", "The remaining notes are on the crystal's structure and ground state.", "r²SCAN puts Cu's and Ag's filled d levels too high, so such a compound's gap is typically 0.6 to 1.1 eV too narrow, and can close."], "values": {"net_doping_per_cm3": [1e+18, 1e+19, 1e+20, 1e+21], "seebeck_coefficient_microvolt_per_K": {"300 K": [485, 293, 140, 52], "600 K": [617, 420, 237, 97], "900 K": [683, 491, 299, 134]}, "seebeck_coefficient_with_scattering_by_density_of_states_microvolt_per_K": {"300 K": [406, 214, 66, 15], "600 K": [519, 323, 144, 35], "900 K": [579, 393, 204, 60]}, "seebeck_coefficient_by_axis_microvolt_per_K": {"a": {"300 K": [494, 303, 156, 62], "600 K": [641, 444, 260, 112], "900 K": [702, 515, 321, 148]}, "b": {"300 K": [505, 312, 149, 45], "600 K": [622, 425, 237, 100], "900 K": [686, 495, 302, 143]}, "c": {"300 K": [474, 282, 126, 43], "600 K": [597, 401, 218, 78], "900 K": [663, 468, 276, 111]}}, "conductivity_over_relaxation_time_1e18_per_ohm_m_s": {"300 K": [0.032, 0.31, 2.7, 21], "600 K": [0.026, 0.25, 2.4, 19], "900 K": [0.022, 0.22, 2.1, 17]}, "conductivity_over_relaxation_time_by_axis_1e18_per_ohm_m_s": {"a": {"300 K": [0.03, 0.29, 2.7, 28], "600 K": [0.028, 0.28, 2.7, 26], "900 K": [0.026, 0.26, 2.6, 24]}, "b": {"300 K": [0.014, 0.14, 1.3, 9.4], "600 K": [0.012, 0.12, 1.2, 9.1], "900 K": [0.011, 0.11, 1.0, 8.6]}, "c": {"300 K": [0.052, 0.5, 4.0, 25], "600 K": [0.037, 0.36, 3.3, 22], "900 K": [0.028, 0.28, 2.7, 19]}}, "undoped_seebeck_coefficient_microvolt_per_K": {"600 K": -243, "900 K": -221}, "undoped_seebeck_coefficient_with_scattering_by_density_of_states_microvolt_per_K": {"600 K": -488, "900 K": -458}, "undoped_seebeck_coefficient_by_axis_microvolt_per_K": {"a": {"600 K": -555, "900 K": -399}, "b": {"600 K": -309, "900 K": -260}, "c": {"600 K": 337, "900 K": 170}}, "undoped_conductivity_over_relaxation_time_1e18_per_ohm_m_s": {"600 K": 2.3e-05, "900 K": 0.0026}, "undoped_conductivity_over_relaxation_time_by_axis_1e18_per_ohm_m_s": {"a": {"600 K": 3.7e-05, "900 K": 0.0044}, "b": {"600 K": 1.2e-05, "900 K": 0.0014}, "c": {"600 K": 2.1e-05, "900 K": 0.0021}}, "undoped_carriers_of_each_sign_per_cm3": {"600 K": 360000000000000.0, "900 K": 4.4e+16}, "fermi_level_below_the_valence_band_top_eV": {"300 K": [-0.08, -0.02, 0.07, 0.24], "600 K": [-0.23, -0.11, 0.02, 0.22], "900 K": [-0.41, -0.23, -0.04, 0.19]}, "conductivity_mass_in_electron_masses": {"300 K": [0.89, 0.91, 1.0, 1.4], "600 K": [1.1, 1.1, 1.2, 1.5], "900 K": [1.3, 1.3, 1.3, 1.6]}, "seebeck_mass_in_electron_masses": {"300 K": [0.94, 0.96, 1.2, 1.8], "600 K": [1.3, 1.3, 1.4, 1.7], "900 K": [1.5, 1.5, 1.6, 1.7]}, "highest_power_factor_over_relaxation_time_1e10_W_per_m_K2_s": {"300 K": 6.5, "600 K": 19, "900 K": 31}, "doping_at_that_power_factor_per_cm3": {"300 K": 4e+20, "600 K": 6e+20, "900 K": 8e+20}, "seebeck_coefficient_at_that_power_factor_microvolt_per_K": {"300 K": 83, "600 K": 125, "900 K": 150}, "with_a_coefficient_of_at_least_100_microvolt_per_K": {"highest_power_factor_over_relaxation_time_1e10_W_per_m_K2_s": {"300 K": 6.3}, "doping_at_that_power_factor_per_cm3": {"300 K": 3e+20}, "seebeck_coefficient_at_that_power_factor_microvolt_per_K": {"300 K": 101}}, "gap_of_these_bands_eV": 1.26}, "structure": {"cell": {"a": 3.994, "b": 13.166, "c": 10.63}, "sites": [["Ca", "4c", 0, 0.2432, 0.25], ["Y", "4a", 0, 0, 0], ["Cu", "4c", 0, 0.5245, 0.25], ["Se", "4c", 0, 0.9126, 0.25], ["Se", "8f", 0, 0.3579, 0.5735]], "relaxed_in": "r²SCAN", "starting_structure": "a calculated one, made by putting other elements into a structure from the Materials Project or the Crystallography Open Database and relaxing it with the learned potential PET-OMat"}, "ground_state": {"method": "r²SCAN", "program": "dft", "energy_above_hull_meV_per_atom": 0, "magnetic_order": "none"}, "notes_on_the_results": {"notes": ["The bands have a gap of 1.26 eV, against a gap of 1.31 eV without spin–orbit coupling.", "Within 0.3 eV of their top, the valence bands have maxima at Γ (one valley) and at Γ (one valley, 0.09 eV lower).", "The sums count the calculated bands' states within 1.2 eV of the band edges, with BoltzTraP2's limit on the Fermi function's argument (fd._FD_XMAX) set to 60. For the second set, our script finds the mean squared velocity at each energy in bins of 0.005 meV, on up to eight randomly shifted k-meshes.", "BoltzTraP2 interpolated the bands from 216 k-points that symmetry leaves distinct, and misses further points near the edges by about 1 meV. The crystal's lattice planes lie up to 10.6 Å apart, so each k-point near a band edge was put on a line of 12 across the zone, at right angles to those planes. As a check, the sums were repeated with lines of half as many, and with a Fourier series that is smoother from one line to the next, each time with other random shifts. That changes the given tables of Seebeck coefficients and conductivities by 5% or less, with a coefficient's size taken as at least 86 μV/K and at most 500.", "At 900 K and light doping, the undoped crystal's own electrons and holes shrink the second set's values. Those values then hang on the gap.", "The undoped values hang on the gap, and the coefficient above all on the assumption that electrons and holes have the same relaxation time. At 600 and 900 K they hold only for a perfect crystal, since a real one's defects can outnumber so few carriers. At 300 K so few carriers cross the gap that they aren't given.", "The highest power factor is sought among the dopings of 10¹⁷ to 10²¹ per cm³ that give the coefficient the carriers' own sign, and leave the Fermi level within 0.5 eV of the gap. At 300 K its coefficient is under 100 μV/K in size, so the carriers' own conduction of heat would leave a poor thermoelectric."]}, "run_times": {"this_property": ["r²SCAN+SOC single point with band energies, 3 runs (12 atoms, 48 k-points): from 12 s (bands at 4 k-points) to 65 s (bands at 60 k-points) on 16 vCPUs (Intel Xeon), summing to 1.9 min.", "r²SCAN+SOC single point with band energies (12 atoms, 48 k-points, bands at 150 k-points): 2.4 min on 16 vCPUs (Intel Xeon).", "BoltzTraP2, band interpolation and Boltzmann transport, 3 runs (12 atoms, 9 bands): from 10 s (216 irreducible k-points) to 14 s (126 irreducible k-points) on 4 vCPUs (AMD EPYC), summing to 35 s.", "BoltzTraP2, band interpolation and search for valleys (12 atoms, 9 bands, 72 irreducible k-points): 3 s on 4 vCPUs (AMD EPYC).", "Together these used 71 vCPU-minutes."]}}